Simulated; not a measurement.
{"formula": "ScSnO2", "space_group": "R-3m", "property": "surface energy and work function", "of": {"face": "(0 0 0 1)", "termination": "half a plane of Sn, with O at 2.30 Å beneath it as cut"}, "method": {"name": "r²SCAN on a slab", "program": "dft", "known_error": "In our r²SCAN tests, work functions were 0.2 eV too low on average and up to 0.7 (37 faces of 16 crystals), and five elements' mean surface energies within 21% of measurement; compounds' are untested."}, "notes": ["The surface stress is rough: in our test on one face of a metal, it went from 0.8 to 1.9 N/m with the mesh and the thickness.", "The cut leaves half of one plane on each side, and a face that ends in a whole plane can have very different values.", "The cut breaks 11.2 Sn–O (2.30 Å) bonds per nm², for the two new faces together.", "The slab is bare and stoichiometric. A learned potential (PET-OMat) chose its cut and starting positions, from which r²SCAN relaxed it. A reconstruction may have been missed, and no other thickness was tried.", "The values leave out spin–orbit coupling."], "caution": "Some of these results are doubtful; see the notes after them.", "structure": {"cell": {"a": 3.204, "c": 20.072}, "sites": [["Sc", "3a", 0, 0, 0], ["Sn", "3b", 0, 0, 0.5], ["O", "6c", 0, 0, 0.3855]], "relaxed_in": "r²SCAN", "starting_structure": "a calculated one from the Alexandria database", "slab": {"atoms": 16, "thickness_A": 13.4, "surface_cell": {"a": 3.2, "b": 5.55, "gamma": 90.0}}}, "values": {"surface_energy_J_per_m2": 0.77, "work_function_eV": 2.98, "tensile_surface_stress_averaged_over_directions_N_per_m": 0.3, "outer_atoms_move_out_from_slab_middle_A": {"Sn": -0.51}}, "ground_state": {"method": "r²SCAN", "program": "dft", "energy_above_hull_meV_per_atom": 124, "magnetic_order": "none"}, "notes_on_the_results": {"notes": ["Relaxing forms new Sn–O bonds of 2.22 Å in place of severed ones.", "It moves Sn atoms by up to 1.5 Å, so the values are of a face that has rearranged, and may no longer end as it was cut.", "The final run, on a finer mesh than the relaxation's, leaves forces of up to 0.08 eV/Å, so the moves are rough."]}, "run_times": {"this_property": ["The learned potential PET-OMat, first guess at the structure, which DFT may not use (4 atoms): 9 s on 4 vCPUs (Intel Xeon).", "The learned potential PET-OMat, screening and relaxations of candidate slabs, 3 runs (at most 112 atoms): from 43 s (1 face) to 3.3 min (12 faces) on 16 vCPUs, summing to 5.0 min.", "r²SCAN relaxation in a fixed cell (16 atoms, 84 k-points, cell with vacuum, 7 steps): 54 s on 4 vCPUs (AMD EPYC 9R45).", "r²SCAN single point, 3 runs: from 62 s (16 atoms, 170 k-points, cell with vacuum) to 92 s (8 atoms, 1,700 k-points) on 4 vCPUs, summing to 3.9 min.", "r²SCAN relaxation in a fixed cell, 2 runs (cell with vacuum, 5 steps): 28 s (24 atoms, 72 k-points) and 78 s (48 atoms, 36 k-points) on 16 vCPUs (AMD EPYC).", "r²SCAN single point, 3 runs: from 28 s (24 atoms, 136 k-points, cell with vacuum) to 74 s (48 atoms, 72 k-points, cell with vacuum) on 16 vCPUs (AMD EPYC), summing to 2.2 min.", "Together these used 2.7 vCPU-hours.", "These runs were for 3 cuts of its faces together."]}}